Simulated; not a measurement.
{"formula": "BaV6O11", "space_group": "P6_3/mmc", "property": "relaxed structure and ground state", "method": {"name": "revPBE+D3", "program": "dft", "in_general": "The crystal is relaxed with density functional theory in a plane-wave PAW code, using revPBE+D3, with spin. That is revPBE, a GGA functional, with the D3(BJ) correction for dispersion forces. DFT starts from a learned potential's guess (PET-MAD or PET-OMat) where that lies near the starting structure, and from the starting structure too where the guess goes far. A few collinear magnetic orders are tried wherever a moment survives, and the relaxation keeps the starting symmetry unless such an order lowers it. All this is at 0 K, for perfectly ordered crystals, without zero-point energy, spin–orbit coupling or a Hubbard U.", "caveats": ["The ground state's runs didn't search the filling of the open d or f shell, so a state of lower energy, perhaps with a gap, may have been missed."]}, "structure": {"cell": {"a": 5.798, "c": 13.181}, "sites": [["Ba", "2c", "1/3", "2/3", 0.25], ["V", "2d", "1/3", "2/3", 0.75], ["V", "4e", 0, 0, 0.1464], ["V", "6g", 0.5, 0, 0], ["O", "4f", "1/3", "2/3", 0.5882], ["O", "6h", 0.849, 0.698, 0.25], ["O", "12k", 0.1701, 0.3402, 0.0798]], "relaxed_in": "revPBE+D3", "starting_structure": "a calculated one from the Materials Project", "before_relaxation": {"space_group": "P6_3/mmc", "cell": {"a": 5.818, "c": 13.258}, "sites": [["Ba", "2c", "1/3", "2/3", 0.25], ["V", "2d", "1/3", "2/3", 0.75], ["V", "4e", 0, 0, 0.1467], ["V", "6g", 0.5, 0, 0], ["O", "4f", "1/3", "2/3", 0.5859], ["O", "6h", 0.8505, 0.701, 0.25], ["O", "12k", 0.1703, 0.3406, 0.0788]]}}, "values": {"volume_Å3_per_atom": 10.66, "density_g_per_cm3": 5.36, "formation_energy_eV_per_atom": -2.315, "band_gap_eV": 0.0, "magnetic_order": "ferromagnetic", "net_spin_moment_μB_per_formula_unit": 10.0, "largest_atomic_spin_moment_μB": 1.3}, "notes_on_the_results": {"notes": ["Relaxed BaV₆O₁₁: space group P6_3/mmc, 36 atoms in the primitive cell, 10.66 Å³ per atom, 5.36 g/cm³", "Neighbours: Ba has 12 O (6 at 2.78 and 6 at 2.90 Å) [BaO₁₂ anticuboctahedron]. V1 has 5 O (3 at 1.83 and 2 at 2.13 Å) [VO₅ trigonal bipyramid]. V2 and V3 have 6 O at 1.92 to 2.04 Å [VO₆ octahedron, angles 80 to 101°]. O1 has 4 V (3 at 2.04 and 1 at 2.13 Å). O2 has 3 V (1 at 1.83 and 2 at 2.04 Å) and 2 Ba at 2.90 Å. O3 has 3 V (1 at 1.92 and 2 at 1.96 Å) and 1 Ba at 2.78 Å. The shortest V–V distance is 2.73 Å and Ba–V 3.35 Å.", "Formation energy: −2.315 eV per atom, from bcc Ba (space group Im-3m), bcc V (space group Im-3m) and O₂ molecules.", "Magnetism: ferromagnetic, with a net moment of 10.00 μB per formula unit (μ₀M = 0.607 T). The moments within atomic spheres, whose radii are about 0.4 of each atom's shortest bond and so grow with it, are V1 1.22, V2 1.30, V3 1.27, O3 −0.04 μB.", "This is the lowest state found from 14 collinear starts. On the structure relaxed from parallel spins, rougher runs with fewer k-points give the states these energies in meV per V, by the share of pairs that are opposed: parallel, 0; none of V2–V2 at 2.73 Å, 2/3 of V3–V3 at 2.90 Å, none of V1–V2 at 3.62 Å and 2/3 of V3–V3 at 6.59 Å, +16.0; none of V2–V2 at 2.73 Å, 2/3 of V3–V3 at 2.90 Å, none of V1–V2 at 3.62 Å and none of V3–V3 at 6.59 Å, +16.7; all of V2–V2 at 2.73 Å, none of V3–V3 at 2.90 Å, half of V1–V2 at 3.62 Å and all of V3–V3 at 6.59 Å, +22. With each relaxed and with the full k-points, the best other state lies 10.5 meV per V higher. The list leaves out further states, from +41 up.", "The V ions lie on a symmetry axis with their d level partly filled, and no run started from a Jahn–Teller distortion that alternates from ion to ion. So revPBE+D3 could have missed a gap that needs such a distortion, or an order of the orbitals or charges.", "Band gap (revPBE+D3): none, so it is a metal. The density of states at the Fermi level, averaged over about 0.1 eV, is 0.61 per eV per atom. Its spin polarisation is 100%, in favour of the majority spin. It is a half-metal: the minority spin has a gap of 2.97 eV, with the Fermi level 2.75 eV above the gap's lower edge."]}, "run_times": {"this_calculation": ["The learned potential PET-OMat, first guess at the structure, which DFT may not use (36 atoms): 14 s on 4 vCPUs (Intel Xeon).", "revPBE+D3 single point, 7 runs (36 atoms): from 15 s (75 k-points, light settings) to 31 s (100 k-points, spin-polarised, light settings) on 4 vCPUs, summing to 2.9 min.", "revPBE+D3 single point, 12 runs (spin-polarised): from 10 s (36 atoms, 75 k-points, light settings) to 3.3 min (72 atoms, 50 k-points, light settings) on 16 vCPUs, summing to 8.2 min.", "revPBE+D3 relaxation, 5 runs (36 atoms, spin-polarised): from 40 s (147 k-points, 6 steps) to 34 min (147 k-points, 21 steps) on 16 vCPUs, summing to 48 min.", "revPBE+D3 single point with band energies, 2 runs (36 atoms, 324 k-points, spin-polarised): 29 s (bands at 3 k-points) and 42 s (bands at 71 k-points) on 16 vCPUs (AMD EPYC).", "s-dftd3, D3 dispersion energies at several volumes (36 atoms): 1 s on 4 vCPUs (Intel Xeon).", "Together these used 16 vCPU-hours."]}}